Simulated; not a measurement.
{"formula": "La2Mg4RuAg", "space_group": "Amm2", "property": "phonon-limited electrical resistivity", "method": {"name": "Harmonic phonons and their coupling to the electrons by linear response in r²SCAN, without spin–orbit coupling, and then the Boltzmann equation, whose result our own script scales to the converged plasma energy", "program": "dft", "known_error": "In our tests it gave 0.35 to 1.6 times the measured resistivities of 37 compounds, and typically 0.85 times."}, "notes": ["The mesh of phonons stands for a supercell 13 Å wide. The electrons' smearing of 0.4 eV, with which the phonons were calculated, can hide a weak charge-density wave. For the sums over the Fermi surface, the phonons and their coupling were interpolated onto a much denser mesh.", "The resistivity that is given without an axis is the inverse of the conductivity's mean over directions, the mean free path is a mean too, and the plasma energy a root mean square.", "In our tests on 20 superconductors, λ in r²SCAN was typically 1.5 times the value inferred from experiment."], "caution": "Some of these results are doubtful; see the notes after them.", "values": {"resistivity_300K_microohm_cm": 57, "resistivity_by_axis_300K_microohm_cm": {"a": 59, "b": 38, "c": 110}, "resistivity_rise_300K_percent_per_K": 0.35, "resistivity_77K_microohm_cm": 11, "resistivity_of_8nm_wire_along_best_of_three_axes_300K_microohm_cm": 51, "current_weighted_mean_free_path_300K_nm": 4.0, "drude_lifetime_300K_fs": 8.9, "electronic_thermal_conductivity_by_wiedemann_franz_300K_W_per_m_K": 13, "plasma_energy_eV": 3.1, "plasma_energy_by_axis_eV": {"a": 3.0, "b": 3.8, "c": 2.2}, "root_mean_square_fermi_speed_1e6_m_per_s": 0.35, "states_of_both_spins_at_fermi_level_per_eV_per_atom": 0.75, "electron_phonon_coupling_lambda": 0.48, "transport_electron_phonon_coupling": 0.49, "phonon_energy_below_which_half_of_the_transport_coupling_lies_meV": 9.7, "phonon_energy_below_which_half_of_the_resistivity_at_77K_lies_meV": 8.4}, "structure": {"cell": {"a": 8.094, "b": 4.603, "c": 10.481}, "sites": [["La", "2a", 0, 0, 0], ["La", "2b", 0.5, 0, 0.1015], ["Mg", "4c", 0.1895, 0, 0.6965], ["Mg", "4c", 0.2926, 0, 0.3832], ["Ru", "2a", 0, 0, 0.2259], ["Ag", "2b", 0.5, 0, 0.8148]], "relaxed_in": "r²SCAN", "starting_structure": "a calculated one from the Open Quantum Materials Database"}, "ground_state": {"method": "r²SCAN", "program": "dft", "energy_above_hull_meV_per_atom": 9, "magnetic_order": "none"}, "notes_on_the_results": {"notes": ["The density of states is averaged over much less than 0.1 eV, and a mean over that range differs from it.", "In μΩ cm, the resistivity is 1207 times the transport coupling, λ_tr, over the square of the plasma energy in eV, times 0.97 for how fully 300 K excites the phonons, and times 0.97 for the rest: the current favours the states that scatter least, and the bands change within kT of the Fermi level. The rise with temperature and the value at 77 K are by Ziman's formula, which at 77 K lay 10 to 80% above the full Boltzmann equation in our tests.", "The wire is a square one along b, the best of three directions at right angles, whose walls scatter every electron diffusely. Wires in other directions may differ: in our two tests on cubic metals, they gave up to 7% more in NiAl, and about twice as much in ReO₃.", "The mean free path isn't scaled to the converged plasma energy, and its convergence with the mesh for the Fermi surface wasn't checked. With an eighth of the points on the mesh for the Fermi surface, the resistivity comes out 2% lower, and the wire's differs by 1%. The full mesh's density of states is within 3% of the converged one. The phonons' own mesh wasn't refined. At q = (0, 0.5, 0.5), q = (0.5, 0, 0) and q = (0.5, 0, 1) in the reciprocal axes of the cell that is given, where a distortion would double the primitive cell, the phonons are merely interpolated, so an instability there could be missed."]}, "run_times": {"this_property": ["r²SCAN single point, 2 runs (8 atoms): 14 s (75 k-points) and 47 s (480 k-points) on 4 vCPUs (Intel Xeon).", "r²SCAN relaxation (8 atoms, 240 k-points, 3 steps): 17 s on 16 vCPUs (Intel Xeon).", "r²SCAN DFPT electron–phonon coupling with its ground state, Boltzmann resistivity and Eliashberg equations (8 atoms, 324 k-points, 12-point q-mesh, 2,592-point fine k- and q-mesh): 49 min on 60 vCPUs (Intel Xeon).", "Together these used 50 vCPU-hours."]}}